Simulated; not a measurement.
{"formula": "Sc6Fe2Zn", "space_group": "Immm", "property": "orbital make-up of the electronic states", "method": {"name": "r²SCAN, with Löwdin's projections of the states", "program": "our DFT code", "known_error": "In our tests on 61 crystals, our DFT code and VASP agreed within 0.05 eV on a centre and 1 point on a share nine times in ten, but another choice of orbitals often changes a share by 10 to 60% of itself, and typically moves a centre by 0.1 eV, or by 0.3 for an early metal's d and 0.7 for a metal's p."}, "notes": ["Our DFT code projects the states on free atoms' orbitals, made orthogonal by Löwdin's method, and our own script averages over energy, so counts and shares are approximate.", "A shell's centre is the mean energy of the middle 80% of its filled states, over all its element's atoms, and its marks are the means around their 10% and 90% points. Its count includes its share of the bonds, so a formally empty shell has one too.", "In our tests against measurement (in arXiv:1505.05245 and arXiv:2007.11150), r²SCAN put the d states of Zn and Cd 1.6 to 3.2 eV too high.", "Energies are from the Fermi level, and states are counted down to −12 eV, or −17 for Sc 3d and Zn 3d. A shell may have gaps between its marks, so its centre is a mean and needn't be a level. Weight in a distant band can pull a mark far out, and the centre too.", "Densities of states are of both spins, and are converged to about 5%, except beside narrow peaks and in dips. Those at the Fermi level are averaged over about 0.1 eV, so beside a steep edge they take in its tail.", "The rest of the states lies in shells that aren't named, such as most elements' outer s, or in no orbital, as between the atoms. Most metals' empty p shells aren't projected on, so their neighbours' counts and shares take in part of that weight.", "The d shell of Sc is wide enough to take in part of the neighbours' states, so its weight in the filled states and at the Fermi level can be too high.", "The remaining notes are on the crystal's structure and ground state.", "r²SCAN puts the magnetic metals Cr, Fe and Co too low in energy beside many of their compounds, so one that has been made can seem unstable, most of all where that element is among its competing phases.", "r²SCAN can give a metal moments that are too large, or that the real one lacks, and can choose the wrong order."], "structure": {"cell": {"a": 8.922, "b": 8.736, "c": 9.285}, "sites": [["Sc", "8l", 0, 0.3003, 0.241], ["Sc", "8m", 0.2081, 0, 0.1815], ["Sc", "8n", 0.2778, 0.3179, 0], ["Fe", "4g", 0, 0.1313, 0], ["Fe", "4i", 0, 0, 0.3817], ["Zn", "2b", 0, 0.5, 0.5], ["Zn", "2d", 0.5, 0, 0.5]], "relaxed_in": "r²SCAN", "starting_structure": "a calculated one from the Alexandria database"}, "values": {"filled_shells": {"Sc 3d": {"electrons_per_atom": 1.9, "centre_eV": -1.25, "lower_mark_eV": -3.1, "upper_mark_eV": -0.2}, "Fe 3d": {"electrons_per_atom": 6.9, "centre_eV": -2.3, "lower_mark_eV": -3.5, "upper_mark_eV": -0.8}, "Zn 3d": {"electrons_per_atom": 9.9, "centre_eV": -6.91, "lower_mark_eV": -7.1, "upper_mark_eV": -6.7}}, "states_at_the_fermi_level_per_eV_per_atom": 0.89, "mean_states_per_eV_per_atom_in_ranges_from_the_fermi_level": {"−1.5 to 0 eV": 1.0, "−0.3 to 0 eV": 1.0, "0 to 0.3 eV": 0.9, "0 to 1.5 eV": 1.25}, "shares_at_the_fermi_level_percent": {"Sc 3d": 65, "Fe 3d": 15, "the rest": 19}, "states_at_the_fermi_level_per_eV_per_atom_of_its_element": {"Sc 3d": 0.87, "Fe 3d": 0.61, "Zn 3d": 0.016}}, "ground_state": {"method": "r²SCAN", "program": "our DFT code", "energy_above_hull_meV_per_atom": 70, "magnetic_order": "ferromagnetic"}, "notes_on_the_results": {"notes": ["Within 1.5 eV of the Fermi level the density of states, per eV and atom and averaged over about 0.1 eV, is highest (1.84) at +1.15 eV. Within 1.5 eV of the Fermi level it is lowest (0.71) at +0.55 eV."]}, "run_times": {"this_property": ["Our DFT code, r²SCAN single point with density of states (18 atoms, 6×6×6 k-mesh, 11×11×11 k-mesh for the density of states, spin-polarised): 2.9 min on 16 vCPUs (AMD EPYC)."]}}